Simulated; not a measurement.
{"material": "amorphous SiO₂/largely crystalline HfO₂ with an oxide layer of 50% Lu and 50% Ti", "family": "dipole layers between amorphous silica and largely crystalline hafnia", "design": {"dopant": "Lu", "codopant": "Ti", "share": 50}, "added_cations_1e14_per_cm2": {"Lu": 3.63, "Ti": 3.63}, "method": "Learned potentials made this structure. NEP89 quenched the two films, and PET-MAD relaxed them, and then, with every mass set to 25 u, melted the middle of the stack at 5000 K, held it at 3200 K for 4.5 ps, cooled it to 1400 K in 9 ps and then to 100 K, and relaxed it. r²SCAN at 500 eV (PAW, Γ point, dipole correction) then relaxed it for up to 12 steps, towards 0.12 eV/Å. Atoms tagged 0 stayed where the potentials put them, and those tagged 2 moved as one body. The undoped stacks' and crystalline oxides' values were calculated beforehand in the DFT code, with the same PAW files. A threshold shift is the vacuum step of a blank, which is the same stack with a layer of HfO₂, less this stack's.", "check_against_measurements": "This method missed its check: for six elements, differences between mean shifts were 0.32 V off, where 0.25 was allowed and predicting no change gives 0.44. That supports a large change's direction, and not its size. The other quantities are unchecked. No measured shift was compared for Lu. Measured with Ti alone, in other stacks: about +0.25 V for 1 nm of its oxide (Maeng et al., Applied Physics Letters 96, 082905, 2010).", "limits": "There is no silicon channel, gate metal or fixed charge, and the layer was put at the interface by hand. The potentials have no explicit long-range electrostatics. PET-MAD's energies favour large dipoles more than r²SCAN's do, so it probably exaggerates differences between layers. The slab's free faces can set its gap. The melt's height is fixed by an assumed volume for each oxide, which the added thickness mostly repeats.", "note": "This is one small glass. Its step scatters from glass to glass by 0.6 to 1.2 V, depending on the layer, so only the mean of many is a prediction. A state's shares are as the DFT code divides it among the atoms, and another division would give other shares.", "zero_of_the_shifts": "The blank only adds HfO₂ to HfO₂, which should shift nothing, yet its vacuum step lies 0.26 ± 0.05 V from that of the stack with no layer, for an unknown cause. So the zero of these shifts is unsure by about that much, and those from the blank were mostly more negative than the measured ones. This layer's mean shift is negative from the blank and positive from the stack with no layer, so the calculation doesn't show which way it moves a threshold.", "threshold_shift_of_all_cells_V": {"mean": -0.128, "standard_error": 0.069, "cells": 127, "mean_from_the_stack_with_no_layer": 0.135}, "r2SCAN": {"vacuum_step_hafnia_less_silica_eV": -0.225, "slab_gap_eV": 3.892, "highest_filled_state_shares": {"O": 0.94, "Si": 0.0, "Hf": 0.06, "Ti": 0.0, "Lu": 0.0}, "lowest_empty_state_shares": {"O": 0.62, "Si": 0.36, "Hf": 0.0, "Ti": 0.01, "Lu": 0.01}, "threshold_shift_V": -1.3, "largest_force_left_eV_per_angstrom": 0.112, "dopants": {"Lu": {"effective_coordination_number": 5.21, "oxygen_bond_angstrom": 2.21, "share_of_its_oxygens_on_Si": 0.61, "share_of_its_oxygens_on_Hf": 0.22}, "Ti": {"effective_coordination_number": 4.12, "oxygen_bond_angstrom": 1.842, "share_of_its_oxygens_on_Si": 0.29, "share_of_its_oxygens_on_Hf": 0.35}}, "Si_O_Si_bridges": 40, "oxygens_on_one_Si": 15, "O_O_bonds": 0}, "structure_from_the_learned_potentials": {"cell_angstrom": [10.5, 10.5, 29.0], "elements": "O Si Si O O O Si O O O O Si O Si Si O Si Si O O O Si Si O O O O O O O O O Si O O O Si Si O O O Si O O O O Si O Si O Si O O O O Si O O Si Si O O Si Si O O Si O Si O O O Hf O O Hf O O Hf O O O Hf Hf Hf O O Hf O O Hf O O Hf O O O Hf O O O O O O Hf Hf O O O O O O O O O O O Hf Hf O O O O O O Hf Hf O O Hf O O Hf Hf Hf O O O O Hf O Hf Hf Hf O O Ti O Lu O Ti Lu O Ti O O O O Lu O Ti O O Lu O O", "tags": "1101111001111010111110111011011110010100000000110000011001111100100100001221221122211221221112221111111221112112122212211121221222112222211112211111111111111111111111", "positions_angstrom": [[1.236, 2.26, 9.465], [0.788, 8.848, 9.452], [0.545, 3.571, 8.824], [8.596, 1.292, 13.205], [0.501, 4.72, 10.017], [10.368, 3.274, 13.985], [4.9, 2.172, 11.682], [4.433, 6.752, 5.238], [5.133, 9.379, 5.734], [9.389, 8.979, 10.167], [4.904, 5.536, 9.471], [1.472, 6.004, 10.456], [8.857, 3.494, 11.802], [8.955, 9.348, 6.874], [6.546, 6.782, 12.629], [5.259, 4.156, 5.294], [9.06, 0.786, 16.428], [8.732, 7.572, 10.977], [8.837, 0.884, 18.041], [3.632, 3.098, 11.719], [6.319, 2.866, 12.194], [8.358, 6.497, 8.128], [1.608, 0.032, 16.769], [4.897, 0.938, 12.78], [0.52, 1.916, 11.961], [4.256, 7.725, 7.675], [8.789, 6.574, 9.687], [6.993, 5.333, 12.161], [6.817, 6.023, 8.051], [5.214, 1.605, 10.178], [9.538, 7.135, 12.261], [7.174, 7.842, 11.436], [5.543, 0.172, 9.492], [9.848, 2.943, 7.85], [9.446, 10.3, 8.088], [3.298, 9.283, 13.293], [4.066, 5.213, 5.672], [0.539, 1.234, 10.491], [5.896, 3.523, 7.704], [5.955, 1.586, 5.778], [10.474, 4.151, 5.561], [6.244, 3.152, 6.158], [1.408, 8.662, 7.911], [2.59, 8.597, 5.67], [10.284, 9.016, 5.949], [8.441, 7.936, 7.448], [7.338, 3.927, 11.495], [9.437, 1.127, 10.24], [6.064, 0.06, 6.392], [7.864, 3.404, 5.971], [1.165, 8.214, 6.378], [2.559, 4.74, 5.224], [1.379, 4.453, 7.727], [7.169, 10.388, 9.715], [0.156, 0.564, 16.224], [1.242, 4.994, 6.176], [0.971, 6.608, 6.207], [2.526, 6.337, 9.279], [9.616, 2.434, 12.818], [8.723, 10.389, 9.556], [4.728, 9.528, 10.2], [7.077, 4.058, 9.9], [9.262, 3.897, 6.636], [3.867, 6.323, 8.464], [2.423, 1.779, 13.95], [5.434, 0.229, 7.892], [4.122, 8.143, 6.077], [0.817, 7.538, 10.344], [6.134, 4.733, 8.765], [9.126, 5.378, 7.278], [7.634, 10.082, 6.235], [3.843, 5.244, 7.271], [4.243, 2.264, 17.366], [5.59, 7.628, 21.959], [5.589, 10.351, 21.766], [9.614, 3.934, 15.932], [9.09, 7.628, 21.958], [7.342, 5.142, 23.721], [0.317, 7.588, 18.584], [8.82, 3.705, 17.874], [9.092, 10.351, 21.766], [0.339, 2.701, 23.771], [9.09, 3.849, 23.348], [9.211, 4.808, 19.614], [7.387, 2.372, 18.527], [3.839, 5.142, 23.721], [9.088, 2.377, 21.958], [3.94, 7.232, 18.03], [3.839, 7.95, 23.773], [7.339, 2.7, 23.776], [9.111, 10.14, 19.679], [2.048, 6.324, 18.144], [7.156, 9.007, 19.64], [9.091, 9.098, 23.349], [0.34, 7.95, 23.772], [0.34, 10.392, 23.723], [3.457, 4.01, 16.854], [2.122, 4.827, 19.692], [5.665, 6.258, 18.192], [0.421, 8.952, 20.05], [7.39, 6.246, 20.099], [4.101, 8.996, 18.907], [0.324, 0.951, 20.065], [0.339, 5.142, 23.721], [2.09, 3.848, 23.347], [7.514, 7.438, 18.412], [7.362, 3.716, 19.993], [4.746, 1.51, 15.548], [7.34, 10.391, 23.723], [3.778, 0.822, 20.163], [0.865, 4.478, 16.478], [9.091, 5.102, 21.763], [5.752, 0.986, 18.116], [2.09, 10.351, 21.766], [5.59, 5.102, 21.765], [5.59, 2.377, 21.96], [7.402, 1.008, 20.142], [5.59, 3.848, 23.348], [7.339, 6.513, 22.247], [3.452, 6.954, 16.052], [5.821, 3.488, 17.929], [0.341, 6.298, 20.153], [2.09, 2.376, 21.958], [8.455, 2.197, 15.841], [3.84, 2.701, 23.774], [3.839, 1.262, 22.249], [5.54, 4.799, 19.623], [7.34, 7.95, 23.775], [2.089, 5.102, 21.764], [2.09, 9.098, 23.348], [6.325, 9.63, 13.988], [3.859, 6.264, 20.037], [0.339, 6.512, 22.246], [5.591, 9.098, 23.349], [0.338, 1.262, 22.248], [2.089, 7.628, 21.956], [3.84, 10.392, 23.724], [3.774, 3.698, 19.533], [9.176, 8.742, 18.193], [1.962, 10.423, 19.644], [2.393, 1.097, 17.79], [7.339, 1.262, 22.249], [3.839, 6.513, 22.247], [5.518, 10.257, 19.654], [2.887, 4.948, 14.346], [7.932, 10.373, 15.757], [2.464, 5.248, 16.074], [2.005, 5.764, 11.928], [2.92, 7.14, 13.782], [2.596, 10.091, 15.626], [7.368, 8.603, 15.204], [2.028, 3.652, 12.944], [9.23, 6.281, 18.158], [3.492, 0.521, 14.299], [8.933, 5.462, 15.045], [1.455, 9.28, 17.826], [0.928, 6.861, 14.495], [9.201, 8.279, 15.219], [5.065, 9.247, 12.241], [0.454, 3.816, 19.642], [9.679, 6.903, 14.192], [7.277, 7.136, 13.998], [6.594, 8.14, 16.745], [6.802, 1.15, 14.327], [4.972, 7.111, 12.686], [1.183, 10.25, 10.146]]}, "structure_after_r2SCAN": {"cell_angstrom": [10.5, 10.5, 29.0], "elements": "O Si Si O O O Si O O O O Si O Si Si O Si Si O O O Si Si O O O O O O O O O Si O O O Si Si O O O Si O O O O Si O Si O Si O O O O Si O O Si Si O O Si Si O O Si O Si O O O Hf O O Hf O O Hf O O O Hf Hf Hf O O Hf O O Hf O O Hf O O O Hf O O O O O O Hf Hf O O O O O O O O O O O Hf Hf O O O O O O Hf Hf O O Hf O O Hf Hf Hf O O O O Hf O Hf Hf Hf O O Ti O Lu O Ti Lu O Ti O O O O Lu O Ti O O Lu O O", "tags": "1101111001111010111110111011011110010100000000110000011001111100100100001221221122211221221112221111111221112112122212211121221222112222211112211111111111111111111111", "positions_angstrom": [[1.266, 2.247, 9.405], [0.828, 8.821, 9.47], [0.545, 3.571, 8.824], [8.724, 1.25, 13.135], [0.507, 4.71, 10.018], [10.488, 3.249, 13.901], [5.025, 2.116, 11.667], [4.433, 6.752, 5.238], [5.133, 9.379, 5.734], [9.482, 8.95, 10.149], [4.906, 5.533, 9.469], [1.504, 5.969, 10.471], [8.967, 3.444, 11.716], [8.955, 9.348, 6.874], [6.678, 6.712, 12.631], [5.259, 4.156, 5.294], [9.289, 0.668, 16.341], [8.839, 7.528, 10.971], [9.107, 0.728, 17.958], [3.747, 3.026, 11.702], [6.437, 2.826, 12.156], [8.358, 6.497, 8.128], [1.817, -0.092, 16.694], [5.059, 0.868, 12.743], [0.639, 1.882, 11.914], [4.256, 7.725, 7.675], [8.841, 6.559, 9.665], [7.134, 5.282, 12.128], [6.817, 6.023, 8.051], [5.31, 1.564, 10.159], [9.654, 7.045, 12.228], [7.292, 7.812, 11.459], [5.593, 0.126, 9.481], [9.848, 2.943, 7.85], [9.446, 10.3, 8.088], [3.478, 9.216, 13.248], [4.066, 5.213, 5.672], [0.613, 1.209, 10.445], [5.896, 3.523, 7.704], [5.955, 1.586, 5.778], [10.474, 4.151, 5.561], [6.244, 3.152, 6.158], [1.408, 8.662, 7.911], [2.59, 8.597, 5.67], [10.284, 9.016, 5.949], [8.441, 7.936, 7.448], [7.444, 3.882, 11.441], [9.501, 1.092, 10.244], [6.064, 0.06, 6.392], [7.864, 3.404, 5.971], [1.165, 8.214, 6.378], [2.559, 4.74, 5.224], [1.379, 4.453, 7.727], [7.218, 10.314, 9.718], [0.378, 0.432, 16.1], [1.242, 4.994, 6.176], [0.971, 6.608, 6.207], [2.525, 6.307, 9.263], [9.734, 2.397, 12.744], [8.772, 10.362, 9.565], [4.778, 9.476, 10.175], [7.119, 4.047, 9.861], [9.262, 3.897, 6.636], [3.867, 6.323, 8.464], [2.56, 1.695, 13.95], [5.434, 0.229, 7.892], [4.122, 8.143, 6.077], [0.885, 7.52, 10.372], [6.134, 4.733, 8.765], [9.126, 5.378, 7.278], [7.634, 10.082, 6.235], [3.843, 5.244, 7.271], [4.473, 2.121, 17.364], [5.854, 7.406, 21.865], [5.853, 10.13, 21.671], [9.82, 3.843, 15.884], [9.353, 7.406, 21.863], [7.605, 4.92, 23.626], [0.58, 7.408, 18.498], [9.064, 3.542, 17.809], [9.356, 10.129, 21.672], [0.603, 2.479, 23.676], [9.353, 3.627, 23.253], [9.48, 4.625, 19.529], [7.636, 2.197, 18.456], [4.102, 4.92, 23.626], [9.352, 2.155, 21.863], [4.222, 7.049, 17.959], [4.103, 7.728, 23.678], [7.603, 2.478, 23.681], [9.372, 9.958, 19.584], [2.31, 6.145, 18.047], [7.394, 8.804, 19.542], [9.355, 8.876, 23.255], [0.604, 7.728, 23.678], [0.604, 10.171, 23.628], [3.728, 3.886, 16.81], [2.378, 4.631, 19.596], [5.943, 6.071, 18.101], [0.692, 8.745, 19.973], [7.657, 6.044, 19.999], [4.339, 8.812, 18.812], [0.581, 0.752, 19.971], [0.602, 4.921, 23.626], [2.354, 3.626, 23.252], [7.769, 7.251, 18.326], [7.616, 3.514, 19.928], [4.937, 1.397, 15.506], [7.603, 10.169, 23.628], [4.036, 0.627, 20.061], [1.108, 4.299, 16.382], [9.355, 4.88, 21.668], [5.989, 0.828, 18.04], [2.354, 10.129, 21.671], [5.854, 4.88, 21.67], [5.854, 2.155, 21.866], [7.659, 0.8, 20.045], [5.854, 3.627, 23.253], [7.603, 6.291, 22.152], [3.681, 6.836, 15.991], [6.09, 3.328, 17.843], [0.61, 6.093, 20.058], [2.354, 2.154, 21.863], [8.678, 2.086, 15.771], [4.104, 2.479, 23.679], [4.103, 1.04, 22.154], [5.812, 4.607, 19.528], [7.604, 7.728, 23.68], [2.353, 4.88, 21.67], [2.354, 8.876, 23.254], [6.513, 9.552, 13.934], [4.122, 6.058, 19.934], [0.603, 6.29, 22.152], [5.854, 8.876, 23.255], [0.602, 1.04, 22.153], [2.353, 7.406, 21.862], [4.103, 10.17, 23.629], [4.034, 3.488, 19.42], [9.43, 8.555, 18.12], [2.217, 10.23, 19.554], [2.608, 0.963, 17.711], [7.603, 1.04, 22.154], [4.103, 6.291, 22.152], [5.774, 10.068, 19.558], [3.105, 4.875, 14.302], [8.102, 10.286, 15.722], [2.711, 5.099, 16.05], [2.089, 5.685, 11.912], [3.099, 7.082, 13.801], [2.82, 9.949, 15.57], [7.536, 8.524, 15.155], [2.168, 3.586, 12.955], [9.502, 6.099, 18.066], [3.664, 0.444, 14.261], [9.115, 5.41, 15.084], [1.646, 9.151, 17.732], [1.09, 6.793, 14.461], [9.374, 8.241, 15.111], [5.241, 9.178, 12.198], [0.721, 3.623, 19.525], [9.846, 6.817, 14.157], [7.404, 7.016, 14.008], [6.794, 8.022, 16.702], [6.963, 1.08, 14.324], [5.108, 7.031, 12.663], [1.259, 10.231, 10.124]]}, "run_times": ["melt and quench of 2 cells with the learned potential PET-MAD, 64 runs (166 atoms): 2,174 to 5,168 s each on 4 vCPUs (AMD EPYC, Intel Xeon).", "r²SCAN relaxation, 128 runs (166 atoms): 127 to 1,199 s each on 16 vCPUs (AMD EPYC, Intel Xeon).", "HSE06 single point, 3 runs (166 atoms): 508 to 997 s each on 16 vCPUs (AMD EPYC, Intel Xeon)."]}